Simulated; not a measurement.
{"property": "core-level binding energies and their shifts (XPS)", "surface": "Ru(0001), with a full layer of H in fcc hollows", "species": "SO2 (sulfur dioxide), adsorbed whole. Its S is bonded to 2 Ru of the surface; 1 of its O is bonded to 1 Ru of the surface. Within the slab 3 Ru–H bonds opened and 1 Ru–H bond formed.", "structure_from": "r²SCAN+rVV10 in our DFT code relaxed it, after a search with a learned potential. It's the lowest structure found in which the adsorbate stays whole, and its reactions, which may lead lower, weren't searched for. In that functional it lies at -0.84 eV from the clean slab and the free adsorbate.", "series": ["Core levels after adsorption of SO2 on Ru(0001), changing how the surface is ended"], "slab": "The slab was cut from the bulk crystal, with 4 atomic layers. The lowest 2 are held at the bulk's places. Here its cell has 64 Ru, 16 H, 2 O and S in all, on 1.01 nm², which makes 0.99 of the added species per nm².", "definition": "A binding energy is the energy that takes one electron out of that atom's core shell, with the other electrons relaxed and the nuclei held, as in the main line of an X-ray photoelectron spectrum (XPS). It counts from the Fermi level. For a shift from a gas, the clean face's work function is added. A shift is this line less the other, so that a positive one is a higher binding energy. Its initial-state part is the change in the depth of the shell's Kohn–Sham level without a hole, and its final-state part is the rest, which is negative where the hole is better screened. Satellites, multiplets and vibrations are left out.", "method": "Plane-wave PAW DFT in VASP 6.6.1, in r²SCAN, RPBE and PBEsol, all on that one structure, with a cutoff of 450 eV, real-space projectors, Gaussian smearing of 0.15 eV, a shifted 3×3 mesh, and the Coulomb kernel cut off across the vacuum. The PAW files are Ru, H, O and S_GW. Each energy is the difference of two self-consistent total energies, with and without the hole (ΔSCF). The hole is spherical and has no spin, and the rest of the core is frozen. The runs have no spin. The electron goes to the Fermi level. Our own classical correction, for a charge and its mirror image with the calculated dipole, takes out the repulsion of the hole's periodic images. Charges are Bader's, from critic2, and count the hole's own. They're only a rough guide to a shift, since a hole makes its atom's basin swell, and the border between two atoms of one element moves easily. So a species' gain of Bader electrons overstates what the hole draws from the slab, most of all where its atom is bonded to the surface. A bond here is a distance within about 0.4 Å of the sum of two covalent radii.", "scale": "The calculation gives only differences, so each functional is made to match one measured line of each element, which no shift depends on: S 2p3/2 at 170.2 eV in H2S gas (as given by Jolly, 1980); O 1s at 539.9 eV in H2O gas (as given by Ozaki et al., 2016); Ru 3d5/2 at 280 eV from the Fermi level in ruthenium (as given by the X-Ray Data Booklet).", "known_errors": "Our lab check was on faces of metals, clean and with atoms or small molecules. r²SCAN missed 19 measured shifts of the substrate's own top atoms by 0.07 eV on average, or 20% of their mean size (RPBE by 0.06 eV and PBEsol by 0.06 eV), and by 0.1 at most, and had the right sign in 15 of the 15 of 0.2 eV or more. It missed 34 binding energies by 0.20 eV on average, or 0.05% (RPBE by 0.26 eV and PBEsol by 0.27 eV), and by 0.7 at most. In a change of those from one species or surface to another it missed by 0.29 eV, or 23% of the changes' mean size. That met our own marks. On the molecules by which we chose the PAW files, r²SCAN's shifts differed on average from those of all-electron PySCF, whose whole core relaxes, by 0.29 eV for S (6%; 6 molecules; 0.05 eV in the final-state part alone), 0.03 eV for O (2%; 8 molecules; 0.05 eV in the final-state part alone) and 0.34 eV for Ru (5%; 3 molecules; 0.07 eV in the final-state part alone). In tests on Al, Cu or Ru, a line moved by 0.02 eV on average and 0.07 at most with the holes twice as far apart, at the same coverage (6 holes, in PBEsol); by 0.01 eV on average and 0.02 at most with a finer k-mesh (6 holes, in PBEsol); by 0.04 eV on average and 0.14 at most with a cutoff of 600 eV and exact projectors (6 holes, in r²SCAN). At the top of a tall species the holes' distance moved one by 0.11 eV. No thicker slab of a metal was tested. No shift of a surface species from a free molecule was checked against measurements, and such a one also has the error of the face's vacuum level. The lines are for this coverage, and include the field of the species in the other cells. In three PBEsol tests outside metals, a quarter of the coverage moved a line by 0.14 to 0.37 eV, or 14 to 27% of the species' change to the vacuum level. A line also depends on its structure: bonds 0.02 Å shorter moved one molecule's Hf 4f by 0.22 eV.", "substrate": {"about": "Its own lines are of a hole in a supercell of 96 atoms of the bulk crystal, at the slab's calculated lattice. The scales' crystals have lattices of their own, so even a pure metal's line can differ a little from the one that sets its scale.", "binding_energy_eV": {"Ru 3d5/2": {"r²SCAN": 279.99, "RPBE": 280.0, "PBEsol": 279.99}}, "clean_face's_work_function_eV": {"r²SCAN": 5.0, "RPBE": 4.84, "PBEsol": 5.03}, "work_function_with_the_species_in_r²SCAN_eV": 5.68}, "lines": [{"line": "S 2p3/2", "atom": "S1", "which_is": "S in SO2, bonded to 2 O, and to 2 Ru of the surface", "atoms_like_it_with_itself": 1, "bond_lengths_ang": {"O": [1.45, 1.51], "surface Ru": [2.29, 2.3]}, "height_over_the_clean_face's_outermost_heavy_atom_ang": 1.9, "binding_energy_eV": {"r²SCAN": 164.93, "RPBE": 164.89, "PBEsol": 164.92}, "shifts": [{"from": "free SO2's S bonded to 2 O", "eV": {"r²SCAN": -4.81, "RPBE": -4.71, "PBEsol": -4.59}, "initial-state_part_in_r²SCAN_eV": -0.43, "final-state_part_in_r²SCAN_eV": -4.38}], "in_r²SCAN": {"bader_charge_without_and_with_the_hole_e": [1.89, 1.37], "species'_gain_of_bader_electrons_with_the_hole": 0.95, "correction_for_the_hole's_images_already_included_eV": 0.0}}, {"line": "O 1s", "atom": "O2", "which_is": "O in SO2, bonded to S, and to Ru of the surface", "atoms_like_it_with_itself": 1, "bond_lengths_ang": {"S": [1.51], "surface Ru": [2.24]}, "height_over_the_clean_face's_outermost_heavy_atom_ang": 2.2, "binding_energy_eV": {"r²SCAN": 530.21, "RPBE": 530.25, "PBEsol": 530.43}, "shifts": [{"from": "free SO2's O bonded to S", "eV": {"r²SCAN": -4.65, "RPBE": -4.66, "PBEsol": -4.48}, "initial-state_part_in_r²SCAN_eV": -0.79, "final-state_part_in_r²SCAN_eV": -3.86}], "in_r²SCAN": {"bader_charge_without_and_with_the_hole_e": [-1.19, -0.77], "species'_gain_of_bader_electrons_with_the_hole": 0.76, "correction_for_the_hole's_images_already_included_eV": -0.01}}, {"line": "O 1s", "atom": "O3", "which_is": "O in SO2, bonded to S", "atoms_like_it_with_itself": 1, "bond_lengths_ang": {"S": [1.45]}, "height_over_the_clean_face's_outermost_heavy_atom_ang": 3.1, "binding_energy_eV": {"r²SCAN": 530.02, "RPBE": 530.08, "PBEsol": 530.21}, "shifts": [{"from": "free SO2's O bonded to S", "eV": {"r²SCAN": -4.84, "RPBE": -4.82, "PBEsol": -4.7}, "initial-state_part_in_r²SCAN_eV": -1.33, "final-state_part_in_r²SCAN_eV": -3.51}], "in_r²SCAN": {"bader_charge_without_and_with_the_hole_e": [-1.22, -0.76], "species'_gain_of_bader_electrons_with_the_hole": 0.78, "correction_for_the_hole's_images_already_included_eV": -0.03}}, {"line": "Ru 3d5/2", "atom": "Ru4", "which_is": "surface Ru bonded to 2 H and 9 Ru, and to S of the species", "atoms_like_it_with_itself": 2, "bond_lengths_ang": {"H": [1.83, 1.83], "Ru": "2.65 to 2.75", "species S": [2.29]}, "height_over_the_clean_face's_outermost_heavy_atom_ang": 0.1, "binding_energy_eV": {"r²SCAN": 279.8, "RPBE": 279.82, "PBEsol": 279.79}, "shifts": [{"from": "the substrate's own line", "eV": {"r²SCAN": -0.19, "RPBE": -0.18, "PBEsol": -0.2}, "initial-state_part_in_r²SCAN_eV": -0.25, "final-state_part_in_r²SCAN_eV": 0.06}], "in_r²SCAN": {"bader_charge_without_and_with_the_hole_e": [0.16, -0.16], "range_of_the_like_atoms'_initial-state_shifts_from_this_one_eV": [0.0, 0.05], "correction_for_the_hole's_images_already_included_eV": 0.0}}, {"line": "Ru 3d5/2", "atom": "Ru5", "which_is": "surface Ru bonded to 4 H and 9 Ru", "atoms_like_it_with_itself": 1, "bond_lengths_ang": {"H": [1.59, 1.75, 1.8, 1.83], "Ru": "2.71 to 2.74"}, "height_over_the_clean_face's_outermost_heavy_atom_ang": 0.1, "binding_energy_eV": {"r²SCAN": 279.96, "RPBE": 279.97, "PBEsol": 279.9}, "shifts": [{"from": "the substrate's own line", "eV": {"r²SCAN": -0.04, "RPBE": -0.03, "PBEsol": -0.1}, "initial-state_part_in_r²SCAN_eV": -0.17, "final-state_part_in_r²SCAN_eV": 0.13}], "in_r²SCAN": {"bader_charge_without_and_with_the_hole_e": [0.18, -0.17], "correction_for_the_hole's_images_already_included_eV": 0.0}}, {"line": "Ru 3d5/2", "atom": "Ru6", "which_is": "surface Ru bonded to 2 H and 9 Ru, and to O of the species", "atoms_like_it_with_itself": 1, "bond_lengths_ang": {"H": [1.96, 1.96], "Ru": "2.61 to 2.74", "species O": [2.24]}, "height_over_the_clean_face's_outermost_heavy_atom_ang": 0.0, "binding_energy_eV": {"r²SCAN": 279.98, "RPBE": 279.98, "PBEsol": 279.98}, "shifts": [{"from": "the substrate's own line", "eV": {"r²SCAN": -0.02, "RPBE": -0.02, "PBEsol": -0.02}, "initial-state_part_in_r²SCAN_eV": 0.04, "final-state_part_in_r²SCAN_eV": -0.06}], "in_r²SCAN": {"bader_charge_without_and_with_the_hole_e": [0.28, -0.04], "correction_for_the_hole's_images_already_included_eV": 0.0}}], "agreement_of_the_functionals": {"shifts_whose_sign_they_agree_on": 4, "shifts_whose_sign_they_disagree_on": 0, "other_shifts_within_0.1_eV_of_zero_in_one_or_more": 2, "their_mean_span": "0.11 eV, or 4% of the shifts' mean size"}, "clean_face's_top_atoms'_binding_energies_in_r²SCAN_eV": ["Ru bonded to 3 H and 9 Ru, 0.0 Å deep: 279.77", "Ru bonded to 12 Ru, 2.1 Å deep: 280.10"], "structure": {"about": "In Å, with z along the outward normal. The atoms with lines are numbered, and the rest of the species and the slab's nearest atoms follow.", "cell_ang": [[10.788, 0.0, 0.0], [-5.394, 9.343, 0.0], [0.0, 0.0, 20.0]], "atoms": ["S1 0.00 0.00 0.00", "O2 1.28 0.73 0.30", "O3 -0.71 -0.42 1.19", "Ru4 -1.01 0.93 -1.84", "Ru5 0.33 3.31 -1.80", "Ru6 1.70 0.96 -1.90", "H 0.33 3.26 -0.21", "H 1.70 2.66 -0.93", "H 0.32 4.87 -0.90", "H -2.42 0.23 -0.91", "H -1.03 2.50 -0.88", "H 3.18 0.13 -0.91", "Ru 0.33 -1.36 -1.82", "H -1.00 -2.22 -0.91", "Ru 3.03 1.75 -4.00", "Ru 1.67 -0.59 -4.00", "Ru 0.33 1.74 -4.01", "Ru -1.02 -0.59 -4.01", "Ru -2.37 1.75 -4.02", "Ru 3.05 -1.38 -1.92", "Ru 4.40 0.96 -1.91", "Ru -1.02 4.07 -4.02", "Ru 1.68 4.08 -4.02", "Ru -1.03 5.65 -1.92", "Ru 1.69 5.65 -1.92", "Ru -2.39 3.31 -1.92", "Ru -2.41 -1.40 -1.92", "Ru -3.73 0.97 -1.92", "Ru 3.07 3.33 -1.92", "H 1.66 -2.14 -0.86"]}, "run_times": ["the ground state of a slab in VASP, in PBEsol and then RPBE and then r²SCAN (83 atoms): 1,463 s on 16 vCPUs (AMD EPYC).", "a core hole of a slab in VASP, in PBEsol and then RPBE and then r²SCAN, 6 runs (83 atoms): 1,121 to 1,959 s each on 16 vCPUs (AMD EPYC)."]}